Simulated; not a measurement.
{"formula": "AcPtBr", "space_group": "P-3m1", "property": "Bader charges", "method": {"name": "r²SCAN+rVV10, with Bader's analysis of the density", "program": "our DFT code", "known_error": "In our tests on over 100 crystals, our DFT code's and VASP's mean charges of an element differed by 0.01 e in the median, and by about 0.3 e at most, in perchlorates, where our DFT code's match a calculation with all the electrons."}, "notes": ["A Bader charge is not an oxidation state: in a salt it's usually smaller, and in an alloy it also counts how the atoms share the space.", "Our own script averages the atoms' charges, and gives any maximum of the density on a bond between two like atoms of a non-metal or metalloid to those atoms.", "The values leave out spin–orbit coupling.", "The remaining notes are on the crystal's structure and ground state.", "In our tests on compounds of Rh, Ir, Pd, Pt or Au with oxygen or a halogen, the gap in r²SCAN+rVV10 was typically 30 to 50% narrower than HSE06's, which may itself be too wide."], "values": {"mean_charges_e": {"Pt": -1.17, "Ac": 1.94, "Br": -0.76}, "mean_basin_volumes_Å3": {"Pt": 26.7, "Ac": 25.3, "Br": 41.9}}, "structure": {"cell": {"a": 4.484, "c": 10.852}, "sites": [["Pt", "2d", "1/3", "2/3", 0.0358], ["Ac", "2c", 0, 0, 0.1867], ["Br", "2d", "1/3", "2/3", 0.6361]], "relaxed_in": "r²SCAN+rVV10", "starting_structure": "a calculated one from the Alexandria database"}, "ground_state": {"method": "r²SCAN+rVV10", "program": "our DFT code", "energy_above_hull_meV_per_atom": 54, "magnetic_order": "none"}, "notes_on_the_results": {"notes": ["The remaining notes are on the crystal's structure and ground state.", "The crystal's relaxation began in space group C2/m with 6 atoms in the primitive cell, and ended within 0.03 Å of the higher symmetry of space group P-3m1."]}, "run_times": {"this_property": ["Our DFT code, r²SCAN+rVV10 single point with Bader charges (6 atoms, 225 k-points): 56 s on 4 vCPUs (Intel Xeon)."]}}